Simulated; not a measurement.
{"series": "Selective deposition: AlEt₃ [triethylaluminium], after aniline, on two surfaces. The first is each member in turn, and the second is amorphous SiO₂ with 4.1 OH per nm²", "what_changes": "the first surface", "about": "These values are gathered from the members' own records, and the series may have further members that aren't given here. A pair of members is compared in the methods that have both. The methods disagree on it if two put it in opposite orders, each by more than any stated margin, and it's otherwise too close to tell if one is within that margin. Signs are counted likewise. A percentage is null where the mean size is within the margin. Agreement between methods doesn't show that they're right.", "quantities": [{"quantity": "the inhibitor's binding energy on the first clean surface less that on the second, in eV, which is negative where the first binds it more strongly", "methods_and_checks": ["Plane-wave PAW DFT, on periodic slabs. Learned potentials quenched any glass and proposed the poses and paths, and r²SCAN+rVV10 refined the lowest, so it gives the structures, bond lengths and charges. The other functionals' energies are single points on those structures, with hybrids only where the slab has a gap. A lower pose or path may exist, and only a few sorts of first reaction were searched. This method's transition states missed our check against measurements: r²SCAN+rVV10 put 18 of 19, mostly of small molecules on silicon and metals, lower against the gas than experiments do, and was off by 0.38 eV on average (76% of their mean size, or 3.7 decades in a rate at 250 °C), and rev-vdW-DF2 by 0.30 eV (59%). A second check judged r²SCAN+rVV10's mean errors by pass marks that we fixed beforehand. Its measurements are mostly of small molecules, and its desorptions mostly of weakly bound ones, near 200 K. The 55 free-energy barriers to desorption from metals were 22% off, mostly too high, which passes, but is no better than guessing one value for all (rev-vdW-DF2 was 30% off, mostly too low, and misses). Without Au and Ag r²SCAN+rVV10's error is 32%, which would miss. The 31 on bare oxides and graphite were 18% off, which passes (rev-vdW-DF2 was 29% off, and misses). The 20 prefactors of desorption were 1.5 decades off, mostly too high, which only just passes, but is no better than guessing one value for all. The 16 free-energy barriers to a first reaction on metals were 26% off, mostly too low, which misses (rev-vdW-DF2 was 26% off, mostly too low, and misses). The 14 free-energy barriers to a layer's decomposition on metals were 51% off, mostly too high, which misses, and is no better than guessing one value for all (rev-vdW-DF2 was 50% off, and misses). The worst was four times too high, in a perfect layer that left its fragments no free site, and 3 more layers gave no value. The 10 chances that a precursor reacts at a collision were 4.2 decades off, too high in 8, which misses, and is no better than guessing one value for all (rev-vdW-DF2 was 4.0 decades off, too high in 8, and misses). About half of those references are our estimates from the dose that saturates a face, whereas the calculation is for its best site. The 12 chances that H₂ or CH₄ reacts at a collision with a metal were 1.6 decades off, too high in 12, which passes (rev-vdW-DF2 was 1.0 decades off, too high in 10, and passes). The 43 full layers' densities were 27% off, which misses. On metals the outcome was right for 42 of 43 molecules that react on heating, and 18 of 27 that leave whole, which misses. Another 5 of its slowest cases hadn't ended. No rate was checked for a precursor of Mo, Ru or Hf, on a native oxide, or for any precursor on a layer. These are calculated steps on ideal slabs, and no forecast of whether or where a film grows, even where the methods agree. A rule that we built on such steps called 22 of 50 published cases of selective deposition rightly (44%), where always saying “no selectivity” gets 25."], "members": [{"member": "bare Mo(110)", "r²SCAN+rVV10": -2.34, "rev-vdW-DF2": -2.13, "optB88-vdW": -1.64}, {"member": "bare Ru(0001)", "r²SCAN+rVV10": -2.34, "rev-vdW-DF2": -2.0, "optB88-vdW": -1.44}, {"member": "bare W(110)", "r²SCAN+rVV10": -2.55, "rev-vdW-DF2": -2.17, "optB88-vdW": -1.6}]}]}